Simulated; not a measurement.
{"formula": "Cs3Li2Br5", "space_group": "Imm2", "property": "effective masses", "method": {"name": "r²SCAN+rVV10 without spin–orbit coupling or phonons, as the bare bands' conductivity masses, averaged over each edge's carriers at 300 K", "program": "The DFT code and BoltzTraP2 26.3.1", "known_error": "In our tests against HSE06 with spin–orbit coupling, r²SCAN's mean masses were 8% off for the electrons of 12 semiconductors and 13% off for the holes of nine, which were mostly too light."}, "notes": ["A carrier's mass is the harmonic mean over directions.", "The distance to the next band is the least at one k-point, among the states within 0.1 eV of the edge.", "The remaining notes are on the crystal's structure and ground state.", "The gap of a halide in r²SCAN+rVV10 is typically 25 to 35% too narrow, by our tests."], "structure": {"cell": {"a": 4.355, "b": 25.077, "c": 6.039}, "sites": [["Cs", "2a", 0, 0, 0], ["Cs", "4d", 0, 0.1211, 0.4972], ["Li", "4d", 0, 0.2838, 0.4681], ["Br", "2b", 0, 0.5, 0.0012], ["Br", "4d", 0, 0.2637, 0.055], ["Br", "4d", 0, 0.3824, 0.5045]], "relaxed_in": "r²SCAN+rVV10", "starting_structure": "a calculated one from the Alexandria database"}, "values": {"electron_mass_mₑ": 0.34, "electron_masses_by_direction_mₑ": {"along a": 0.34, "along c": 0.35, "along b": 0.35}, "electron_density_of_states_mass_mₑ": 0.34, "effective_density_of_conduction_states_at_300_K_per_cm3": 4.9e+18, "conduction_bottom_at": "Γ", "distance_to_the_next_conduction_band_eV": 0.24, "hole_mass_mₑ": 1.6, "hole_masses_by_direction_mₑ": {"along c": 0.81, "along a": 1.7, "along b": 21}, "hole_density_of_states_mass_mₑ": 1.8, "effective_density_of_valence_states_at_300_K_per_cm3": 6.2e+19, "valence_top_at": "Γ", "distance_to_the_next_valence_band_eV": 0.13}, "ground_state": {"method": "r²SCAN+rVV10", "program": "dft", "energy_above_hull_meV_per_atom": 0, "magnetic_order": "none"}, "run_times": {"this_property": ["r²SCAN+rVV10 single point with band energies, 6 runs (10 atoms, 36 k-points): from 7 s (bands at 49 k-points) to 22 s (bands at 126 k-points) on 16 vCPUs (Intel Xeon), summing to 81 s.", "BoltzTraP2, band interpolation and Boltzmann transport (10 atoms, 8 bands, 345 irreducible k-points): 11 s on 4 vCPUs (Intel Xeon).", "Together these used 22 vCPU-minutes."]}}